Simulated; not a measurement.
{"formula": "CaAg3Ge2", "space_group": "Immm", "property": "relaxed structure and formation energy", "method": {"name": "r²SCAN", "program": "dft", "known_error": "On alloys and other crystals with few anions or none in our tests, it missed measured formation enthalpies by 0.05 eV per atom and volumes by 1.5% on average. Its competing phases and elements may have used any of our builds. Put on one zero, their energies agreed within 0.13 meV per atom in nine of ten, but about one magnetic run in fifty ended in another state."}, "notes": ["A learned potential took the relaxation's first steps, and DFT finished it. No distortion of lower symmetry was looked for, except any that an order of spins or orbitals brings, so the crystal may be unstable against one.", "The hull is built from a list of measured and predicted phases of these elements, in the same method. Most of those were relaxed by a learned potential and then loosely by DFT, which in a few left the potential's cell as it was.", "In our tests the cohesive energies of 22 transition metals missed by 0.4 eV per atom on average, and a compound carries its elements' errors in proportion.", "The states at the Fermi level are averaged over about 0.1 eV.", "A label such as Ag1 counts that element's sites, in the structure's order.", "The formation energy is relative to fcc Ca, fcc Ag and diamond Ge.", "Our list of phases has no other structure of this formula, so none was compared."], "structure": {"cell": {"a": 4.423, "b": 7.903, "c": 13.667}, "sites": [["Ca", "4i", 0, 0, 0.1353], ["Ag", "4g", 0, 0.3293, 0], ["Ag", "8l", 0, 0.199, 0.3257], ["Ge", "4h", 0, 0.3453, 0.5], ["Ge", "4j", 0.5, 0, 0.3132]], "relaxed_in": "r²SCAN", "before_relaxation": {"source": "a calculated one from the Alexandria database", "space_group": "Immm", "cell": {"a": 4.444, "b": 8.023, "c": 13.79}, "sites": [["Ca", "4i", 0, 0, 0.1353], ["Ag", "4g", 0, 0.3289, 0], ["Ag", "8l", 0, 0.2015, 0.3253], ["Ge", "4h", 0, 0.3449, 0.5], ["Ge", "4j", 0.5, 0, 0.3161]]}}, "values": {"formation_energy_eV_per_atom": -0.153, "energy_above_hull_meV_per_atom": 127, "cohesive_energy_eV_per_atom": 3.23, "band_gap_eV": 0.0, "states_at_fermi_level_per_eV_per_atom": 0.38, "unenhanced_sommerfeld_coefficient_mJ_per_K2_per_mol_of_atoms": 0.88, "density_g_per_cm3": 7.08, "volume_Å3_per_atom": 19.91, "magnetic_order": "none", "dimensions_of_bonding": 3, "is_polar": false, "nearest_neighbours_Å": {"Ge–Ge": 2.44, "Ag–Ge": 2.61, "Ca–Ag": 3.04}, "neighbours": {"Ca": "8 Ag (2 at 3.04, 2 at 3.19 and 4 at 3.29 Å), 6 Ge (4 at 3.13 and 2 at 3.29 Å) and 1 Ca at 3.70 Å", "Ag1": "4 Ge (2 at 2.61 and 2 at 2.89 Å), 5 Ag (1 at 2.70 and 4 at 3.26 Å) and 2 Ca at 3.19 Å", "Ag2": "4 Ge (1 at 2.65, 2 at 2.72 and 1 at 3.04 Å), 3 Ca (1 at 3.04 and 2 at 3.29 Å) and 5 Ag (2 at 3.13, 1 at 3.15 and 2 at 3.26 Å)", "Ge1": "1 Ge at 2.44 Å, 4 Ag (2 at 2.61 and 2 at 2.65 Å) and 4 Ca at 3.13 Å", "Ge2": "8 Ag (4 at 2.72, 2 at 2.89 and 2 at 3.04 Å) and 2 Ca at 3.29 Å"}, "lowest_mixture_of_other_formulas": [{"formula": "CaGe2", "space_group": "R-3m", "share_of_atoms": 0.5, "formation_energy_eV_per_atom": -0.56, "structure_is_from": "the Materials Project"}, {"formula": "Ag", "share_of_atoms": 0.5}], "energy_above_that_mixture_meV_per_atom": 127}, "notes_on_the_results": {"notes": ["No lower state came from starting with parallel or opposed spins."]}, "run_times": {"relaxation_and_ground_state": ["The learned potential PET-MAD, first guess at the structure, which DFT may not use (12 atoms): 10 s on 4 vCPUs (Intel Xeon).", "r²SCAN single point, 7 runs (12 atoms): from 12 s (144 k-points, light settings) to 33 s (135 k-points, spin-polarised, light settings) on 4 vCPUs (Intel Xeon), summing to 2.4 min.", "r²SCAN single point, 5 runs: from 15 s (12 atoms, 432 k-points) to 38 s (24 atoms, 72 k-points, spin-polarised, light settings) on 16 vCPUs (Intel Xeon), summing to 2.3 min.", "r²SCAN relaxation (12 atoms, 192 k-points, 6 steps): 17 s on 16 vCPUs (Intel Xeon).", "r²SCAN single point with band energies (12 atoms, 192 k-points, bands at 176 k-points): 25 s on 16 vCPUs (Intel Xeon).", "Together these used 58 vCPU-minutes."]}}